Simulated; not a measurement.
{"material": "amorphous Ta₇₆Co₁₃W₁₁", "nominal_atomic_percent": {"Co": 13.0, "Ta": 76.0, "W": 11.0}, "how_its_cells_were_made": "The learned potential PET-OMat-S 1.0 cooled 6 melts of about 100 atoms (starting temperature 2800 to 3300 K) at 22 to 26 K/ps, with its pressure corrected to DFT's, to 45% of their starting temperature, and then to 300 K in a few ps. VASP, in r²SCAN at one k-point, with collinear spin from a ferromagnetic start, then relaxed each glass's atoms and volume at 0 K. So fast a quench leaves more disorder than a real glass has, and the composition may really crystallise or unmix.", "cell": "Number 6 of 6. One cell's values scatter about the glass's.", "atoms_in_the_cell": {"Co": 13, "Ta": 77, "W": 11}, "structure": {"method": "A learned potential's quench, relaxed in r²SCAN by VASP.", "cubic_cell_side_angstrom": 12.04, "positions_angstrom": {"Co": [[4.75, 8.58, 10.81], [5.17, 5.44, 6.8], [5.17, 1.56, 10.55], [1.25, 0.7, 8.71], [11.23, 7.43, 10.17], [3.17, 5.34, 5.3], [7.85, 1.21, 4.77], [2.74, 8.1, 1.66], [5.74, 8.82, 4.08], [6.31, 1.08, 8.48], [7.21, 3.56, 4.31], [4.55, 9.12, 8.48], [5.15, 11.36, 3.73]], "Ta": [[4.74, 6.57, 9.11], [10.53, 0.9, 9.32], [11.92, 3.4, 1.23], [5.43, 0.93, 5.95], [9.62, 9.79, 9.57], [0.92, 6.75, 5.02], [8.66, 5.4, 3.37], [3.02, 10.52, 3.01], [9.32, 6.98, 8.19], [1.63, 9.52, 5.57], [0.32, 10.38, 10.23], [10.62, 7.34, 2.98], [2.37, 10.23, 8.36], [9.07, 2.79, 2.41], [7.77, 0.03, 10.42], [10.21, 11.41, 11.74], [7.0, 8.57, 9.39], [1.99, 7.73, 9.56], [9.77, 3.87, 7.68], [11.07, 0.78, 1.91], [0.77, 7.85, 0.04], [3.03, 7.59, 6.95], [7.48, 9.72, 0.03], [11.6, 1.52, 6.66], [7.84, 7.52, 1.8], [11.61, 11.03, 7.25], [6.17, 8.03, 6.69], [4.0, 5.57, 2.11], [9.69, 2.18, 11.72], [8.67, 0.57, 7.21], [10.37, 8.79, 0.3], [3.27, 6.51, 11.62], [2.45, 3.73, 0.36], [6.38, 10.8, 7.83], [8.92, 9.54, 6.99], [3.86, 0.53, 8.27], [2.17, 3.83, 3.39], [9.64, 3.13, 5.13], [2.78, 0.32, 10.98], [5.25, 11.71, 0.94], [7.68, 5.6, 6.19], [2.89, 2.79, 9.79], [0.33, 3.17, 8.85], [2.94, 9.75, 11.82], [5.06, 3.35, 8.25], [2.6, 5.02, 7.99], [3.4, 7.74, 4.12], [8.27, 8.08, 4.61], [2.62, 2.56, 6.59], [5.24, 4.18, 11.17], [7.22, 3.01, 6.75], [4.81, 3.58, 4.56], [0.79, 8.83, 2.92], [4.31, 2.47, 1.58], [10.53, 5.85, 0.71], [6.86, 2.1, 0.29], [10.11, 4.72, 10.18], [8.05, 4.66, 0.01], [11.99, 5.89, 8.18], [7.16, 10.38, 2.79], [9.91, 0.01, 4.59], [1.86, 1.13, 1.7], [0.81, 5.21, 10.89], [4.28, 10.23, 5.91], [7.24, 5.39, 9.16], [0.4, 4.14, 6.06], [6.37, 4.31, 2.06], [6.1, 6.8, 11.75], [0.16, 2.1, 4.03], [11.94, 8.47, 7.69], [8.75, 7.2, 10.94], [10.02, 10.15, 2.54], [10.36, 6.2, 5.69], [10.92, 9.13, 5.08], [7.77, 2.73, 9.65], [5.88, 6.32, 4.15], [5.04, 8.72, 1.65]], "W": [[8.35, 0.26, 1.49], [0.36, 1.42, 11.34], [11.37, 4.74, 3.49], [6.31, 1.46, 3.07], [2.12, 0.06, 6.05], [1.24, 5.96, 1.92], [0.48, 11.46, 3.93], [3.44, 1.17, 3.92], [5.19, 11.03, 10.38], [7.15, 10.73, 5.37], [0.65, 10.79, 0.93]]}}, "density": {"method": "The volume that VASP's r²SCAN gave after the learned potential's quench.", "known_error": "Against 31 measured amorphous metals it was 3% high on average, and its root-mean-square error in a change was 9%.", "g_per_cm3": 15.9}}